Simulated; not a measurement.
{"formula": "Ba2Pd4In5", "space_group": "Fmmm", "property": "Bader charges", "method": {"name": "r²SCAN, with Bader's analysis of the density", "program": "our DFT code", "known_error": "In our tests on over 100 crystals, our DFT code's and VASP's mean charges of an element differed by 0.01 e in the median, and by about 0.3 e at most, in perchlorates, where our DFT code's match a calculation with all the electrons."}, "notes": ["Sites are numbered by element in the order of the structure's list, and are given only where an element's atoms differ by 0.05 e or more.", "A Bader charge is not an oxidation state: in a salt it's usually smaller, and in an alloy it also counts how the atoms share the space.", "Our own script averages the atoms' charges, and gives any maximum of the density on a bond between two like atoms of a non-metal or metalloid to those atoms.", "Electrons between the atoms, as in an electride, count as an atom's unless the density has a maximum there."], "structure": {"cell": {"a": 6.272, "b": 11.294, "c": 15.696}, "sites": [["Ba", "8i", 0, 0, 0.355], ["Pd", "16m", 0, 0.1511, 0.1297], ["In", "4a", 0, 0, 0], ["In", "8e", 0.25, 0.25, 0], ["In", "8f", 0.25, 0.25, 0.25]], "relaxed_in": "r²SCAN", "starting_structure": "a calculated one from the Alexandria database"}, "values": {"mean_charges_e": {"Ba": 1.28, "Pd": -0.88, "In": 0.19}, "charges_of_unlike_sites_e": {"In1": 0.17, "In2": 0.16, "In3": 0.23}, "mean_basin_volumes_Å3": {"Ba": 28.9, "Pd": 25.3, "In": 23.8}}, "ground_state": {"method": "r²SCAN", "program": "our DFT code", "energy_above_hull_meV_per_atom": 75, "magnetic_order": "none"}, "run_times": {"this_property": ["Our DFT code, r²SCAN single point with Bader charges (11 atoms, 384 k-points): 16 s on 16 vCPUs (AMD EPYC)."]}}